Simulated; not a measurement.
{"formula": "Ca2In6Sn", "space_group": "P-3m1", "property": "plasma frequency and Fermi velocity", "method": {"name": "r²SCAN", "program": "The DFT code and BoltzTraP2 26.3.1", "known_error": "In our tests on 28 metals, its plasma frequencies missed the measured ones by 13% in the median and were mostly too high, most of all in the magnets Fe and FeSn, at 1.7 and 2.6 times the measured."}, "notes": ["BoltzTraP2 interpolated the bands from 781 irreducible k-points. The sums over the Fermi surface are at 300 K, without spin–orbit coupling. The plasma frequency is Drude's, unscreened. All electrons are taken to have one mean free path λ, which isn't calculated. Correlations that make electrons heavier are left out.", "The remaining notes are on the crystal's structure and ground state.", "r²SCAN puts grey tin, the reference for Sn, about 0.1 eV per atom too far below white tin, the metal (against the real difference in Mehl et al., arXiv:2010.07168). So a metal's formation energy can be about 0.1 eV too high for each Sn atom, as our fit to measured intermetallics also finds, with a wide scatter. That changes its energy above the hull only where elemental Sn is a competing phase."], "values": {"plasma_frequency_eV": 4.83, "rms_fermi_velocity_1e5_m_per_s": 7.83, "resistivity_times_mean_free_path_1e-16_ohm_m2": 17.6, "lowest_plasma_frequency_eV": 3.94, "highest_plasma_frequency_eV": 5.22, "resistivity_times_mean_free_path_along_best_axis_1e-16_ohm_m2": 15.3, "resistivity_times_mean_free_path_along_worst_axis_1e-16_ohm_m2": 25.4}, "structure": {"cell": {"a": 6.636, "c": 6.477}, "sites": [["Ca", "2d", "1/3", "2/3", 0.1367], ["In", "6i", 0.1811, 0.8189, 0.6685], ["Sn", "1a", 0, 0, 0]], "relaxed_in": "r²SCAN", "starting_structure": "a calculated one from the Alexandria database"}, "ground_state": {"method": "r²SCAN", "program": "dft", "energy_above_hull_meV_per_atom": 75, "magnetic_order": "none"}, "notes_on_the_results": {"notes": ["The plasma frequency is 5.22 eV in the ab plane and 3.94 along c, with a root mean square of 4.83. On their own k-mesh, these sums have 0.40 states per eV and atom at the Fermi level.", "The resistivity times λ is 15.3 × 10⁻¹⁶ Ω m² in the ab plane and 25.4 along c, with a harmonic mean of 17.6."]}, "run_times": {"this_property": ["r²SCAN single point with band energies (9 atoms, 180 k-points, bands at 42 k-points): 27 s on 4 vCPUs (Intel Xeon).", "r²SCAN single point with band energies, 6 runs (9 atoms, 180 k-points): from 10 s (bands at 116 k-points) to 22 s (bands at 781 k-points) on 16 vCPUs (AMD EPYC), summing to 89 s.", "BoltzTraP2, band interpolation and Boltzmann transport, 4 runs (9 atoms, 7 bands): from 5 s (42 irreducible k-points) to 11 s (781 irreducible k-points) on 4 vCPUs (Intel Xeon), summing to 33 s.", "Together these used 28 vCPU-minutes."]}}